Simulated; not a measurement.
{"formula": "Y2O2Te", "space_group": "Fddd", "property": "spin–orbit splittings at the band edges", "method": {"name": "r²SCAN with spin–orbit coupling", "program": "dft", "known_error": "In our tests on 11 semiconductors with no atom heavier than tellurium, r²SCAN's split-off energies were typically 5% under the measured ones (in Carrier and Wei, arXiv:cond-mat/0403409), while its gaps are usually too narrow, and its spin splittings have had only one test against measurement (Sakano et al., arXiv:1205.3005)."}, "notes": ["The bands, and so the gap, were made self-consistent with spin–orbit coupling, with no atom moved.", "The crystal has an inversion, which with time reversal keeps every level twofold, so no band's spins are split.", "The remaining notes are on the crystal's structure and ground state.", "The gap in r²SCAN is typically 20 to 30% too narrow, by our tests.", "With spin–orbit coupling a gap in r²SCAN is usually too narrow, so it needn't be nearer the real one than the gap without."], "caution": "Some of these results are doubtful; see the notes after them.", "structure": {"origin_choice": 2, "cell": {"a": 7.129, "b": 10.046, "c": 10.552}, "sites": [["Y", "16f", 0.125, 0.4454, 0.125], ["O", "16g", 0.125, 0.125, 0.4929], ["Te", "8a", 0.125, 0.125, 0.125]], "relaxed_in": "r²SCAN", "starting_structure": "a calculated one from the Alexandria database"}, "values": {"r²SCAN_gap_without_the_coupling_eV": 2.02, "r²SCAN_gap_with_the_coupling_eV": 1.91, "valence_top_at": "Γ", "conduction_bottom_at": "Γ", "valence_spin_splitting_meV": 0, "valence_spin_splitting_coefficient_α_eV_Å": 0, "conduction_spin_splitting_meV": 0, "conduction_spin_splitting_coefficient_α_eV_Å": 0}, "ground_state": {"method": "r²SCAN", "program": "dft", "energy_above_hull_meV_per_atom": 71, "magnetic_order": "none"}, "notes_on_the_results": {"notes": ["Without the coupling, the valence edge at Γ has three levels within 612 meV. With it, the second pair of levels there lies 429 meV lower than the first, and the third 1.02 eV lower. The closest fit to one threefold level has a split-off energy of 688 meV. That doesn't count as a value, since levels so far apart may be unrelated, and fit by chance.", "Without the coupling, the conduction edge isn't a threefold level that lies clear of the other bands, so it gets no split-off energy.", "The remaining notes are on the crystal's structure and ground state.", "The crystal lies 71 meV per atom above another structure of this formula, one from the Materials Project in space group I4/mmm."]}, "run_times": {"this_property": ["r²SCAN+SOC single point with band energies (10 atoms, 4×4×4 k-mesh, with a search for the band edges over many further k-points): 8 s on 16 vCPUs (AMD EPYC)."]}}